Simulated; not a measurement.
{"formula": "BaMo2F8", "space_group": "Immm", "property": "a calculation that gave no result", "of": {"calculation": "magnetocrystalline anisotropy", "settings": {"functional": "r2SCAN", "self-consistent": false}}, "method": {"name": "magnetocrystalline anisotropy, for the crystal as relaxed in r²SCAN+U (U = 2.7 eV on Mo)", "program": "dft"}, "notes": ["The remaining notes are on the crystal's structure and ground state.", "The gap in r²SCAN+U may be too narrow, but a U on Mo or W can also open a gap in a crystal that is really a metal.", "r²SCAN+U can choose the wrong magnetic order, or give one to a crystal that really has none."], "caution": "The crystal's structure or ground state is in some doubt; see the notes after the results.", "structure": {"cell": {"a": 4.125, "b": 8.226, "c": 9.511}, "sites": [["Ba", "2a", 0, 0, 0], ["Mo", "4j", 0.5, 0, 0.3227], ["F", "4g", 0, 0.3431, 0], ["F", "4i", 0, 0, 0.3099], ["F", "8l", 0, 0.3472, 0.3434]], "relaxed_in": "r²SCAN+U (U = 2.7 eV on Mo)", "starting_structure": "a calculated one from the Alexandria database"}, "ground_state": {"method": "r²SCAN+U", "program": "dft", "energy_above_hull_meV_per_atom": 43, "magnetic_order": "antiferromagnetic"}, "notes_on_the_results": {"notes": ["The anisotropy is not settled, since second variation couldn't be solved, and self-consistent runs alone aren't made for an order of so low a symmetry. The finest k-mesh has 36 points, with a smearing of 0.05 eV.", "The remaining notes are on the crystal's structure and ground state.", "The crystal's relaxation began in space group C2/m with 11 atoms in the primitive cell, and ended within 0.03 Å of the higher symmetry of space group Immm.", "A U works against bonds between atoms of Mo or W, and favours moments in their place. In this crystal, atoms of Mo or W have moments, and their polyhedra share edges or faces. Not all such neighbours really bond. But if these do, their moments, their couplings and the gap may be false, and a form with shorter bonds may be more stable."]}, "run_times": {"this_calculation": ["r²SCAN single point with force-theorem magnetic anisotropy, stopped by an error (22 atoms, 36 k-points, spin-polarised): 43 s on 16 vCPUs (AMD EPYC).", "r²SCAN single point (22 atoms, 36 k-points, spin-polarised): 15 s on 16 vCPUs (AMD EPYC).", "pymatgen, Ewald sums of magnetic dipoles: 1 s on 4 vCPUs (AMD EPYC).", "Together these used 16 vCPU-minutes."]}}